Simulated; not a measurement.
{"step": "CH2CHCH* + O* → CHCHCH* + OH*", "face": "Rh(211)", "about": "Part of a network of reactions for the thermal atomic layer deposition of Rh on itself. The slab was cut from the crystal at rev-vdW-DF2's lattice (a = 3.811 Å), and is 8.4 Å thick, with its lowest 50% of atoms held. It has (111) terraces three atoms wide, between (100) steps. In rev-vdW-DF2's tests of this slab with Cl, CO and an adatom, a finer k-mesh than the energies' moved an energy of adsorption by up to 0.02 eV (1.3%), a wider cell (where the site was the same) by 0.006 eV (0.4%), and more held layers by 0.03 eV (1.7%), where the percentages are of those energies' mean size. The clean slab has no moment in rev-vdW-DF2, but r²SCAN+rVV10 has a magnetic state that is 2 meV an atom lower, which isn't used.", "method": "Plane-wave PAW DFT in our DFT code. rev-vdW-DF2 made the structures and vibrations, from starts that learned potentials proposed, and r²SCAN+rVV10, optB88-vdW and RPBE are single points on those structures. optB88-vdW is close kin to rev-vdW-DF2, so their agreement shows little, and RPBE has no dispersion, so it binds large fragments too weakly. A star marks what is adsorbed. Each fragment is alone in its cell on a clean face, where a film that grows is crowded and rough. Energies are electronic, with no zero-point energy unless they say so. The slab is Rh72, with its lowest 36 atoms held, in a cell of 1.07 nm² by 25 Å, with a dipole correction. Its k-mesh is 2×2 shifted for structures and 3×3 for energies, which are extrapolated from a Gaussian smearing of 0.2 eV. Each energy had a search for lower electronic states. rev-vdW-DF2's also tested for a magnet, and the other methods have spin only where it found one. Wavenumbers are with the slab held still, so by the reduced mass the stretch of a bond to one of its atoms is too low, by up to about half where that atom is much the lighter. Reactants and products are each at their lowest found, and apart, from runs that aren't among those timed here. Atoms count as bonded within 1.22 times the sum of their covalent radii plus 0.1 Å, and hollows of different stacking aren't told apart.", "search": "The learned potential PET-MAD began 18 scans and 40 guesses with the bonds half made, and refined the lowest, which it also tried at 24 other places. Another learned potential climbed from 32 copies of the lowest tops. DFT tried 4 of the lowest paths, and a lower one may exist. Moves between sites and conformers are taken to be faster than the step. One calculator jumped between all these structures, which is the likely cause of any warning on its trajectory's energy.", "known_errors": ["Against 15 barriers of small molecules on Ru, Rh, Ir and NiAl, derived from measurements (three are those of functionals that match molecular beams, one of them RPBE), the mean absolute error was 0.41 eV (46% of the mean size) in rev-vdW-DF2, 0.50 (55%) in r²SCAN+rVV10, 0.35 (39%) in optB88-vdW and 0.16 (18%) in RPBE. On average rev-vdW-DF2 put the 7 from the gas 0.56 eV (77%) too low, the 5 splittings on the surface 0.29 eV (31%) too low and the 3 recombinations 0.28 eV (22%) too high. In rev-vdW-DF2, 29 differences between them of over 0.2 eV (0.87 on average) were 58% off, and 86% had the right sign. So rev-vdW-DF2 missed our pass mark (0.2 eV and 25%, with differences under 50% off and 85% right in sign). RPBE met it. Trends between faces are barely tested. No measured case had a halogen, a precursor or a large ligand, or was on Mo or a silicide.", "A random 162 steps were searched again on PET-MAD alone, about three times as hard and from another seed. In rev-vdW-DF2 its top was over 0.1 eV lower (about 14% of a typical barrier) in 24, and that much higher in 11. Only 10 of the lower ones were converged saddles that lead to the products, and those were at most 0.5 eV lower.", "As a test of the program alone, VASP made r²SCAN+rVV10 single points on the same structures for 1099 steps of smaller fragments without spin. Its barriers differed from our DFT code's by a mean 0.004 eV (0.6% of their mean size), and by at most 0.03."], "outcome": "The top is a saddle that was converged on DFT's forces, with a negative curvature along its mode. DFT relaxations from its two sides gave the structures before and after it. Those could stop at 0.05 eV/Å, so either may be a shelf and no true minimum.", "top_above_the_reactants_eV": {"rev-vdW-DF2": 1.12, "r²SCAN+rVV10": 1.14, "optB88-vdW": 1.22, "RPBE": 1.43, "range": "0.31 eV, 25% of their mean size (0.10 eV without RPBE)"}, "reaction_energy_eV": {"rev-vdW-DF2": -0.39, "r²SCAN+rVV10": -0.51, "optB88-vdW": -0.34, "RPBE": -0.23, "range": "0.28 eV, 76% of their mean size (0.17 eV without RPBE)", "signs": "agree"}, "rates": {"about": "By transition-state theory, at kT/h over the highest in free energy of the top and the two sides, with no tunnelling, diffusion or count of equivalent paths. Where two fragments meet, a constant is per site, and is to be multiplied by both coverages. The adsorbate's atoms vibrate harmonically on a rigid slab, with imaginary modes and those under 50 cm⁻¹ raised to that, which understates the entropy of what is loosely bound.", "°C": [200, 300, 400], "forward": {"rev-vdW-DF2_zero_point_change_to_the_top_eV": -0.19, "rev-vdW-DF2_prefactor_over_the_top_at_300_°C_per_s": "4.0e+12", "log10_rate_constant_per_s": {"rev-vdW-DF2": [2.7, 4.4, 5.7], "r²SCAN+rVV10": [2.4, 4.3, 5.6], "optB88-vdW": [1.5, 3.5, 4.9], "RPBE": [-0.6, 1.7, 3.4], "range": [3.3, 2.7, 2.3], "range_without_RPBE": [1.2, 0.9, 0.8]}}, "backward": {"rev-vdW-DF2_zero_point_change_to_the_top_eV": -0.19, "rev-vdW-DF2_prefactor_over_the_top_at_300_°C_per_s": "3.6e+12", "log10_rate_constant_per_s": {"rev-vdW-DF2": [-1.6, 0.9, 2.7], "r²SCAN+rVV10": [-3.0, -0.3, 1.7], "optB88-vdW": [-2.1, 0.5, 2.3], "RPBE": [-3.1, -0.3, 1.6], "range": [1.5, 1.2, 1.1], "range_without_RPBE": [1.4, 1.2, 1.0]}}}, "in_rev-vdW-DF2": {"apart": {"CH2CHCH*": "C to 2 Rh; C to 1 Rh (×2)", "O*": "O to 2 Rh", "CHCHCH*": "C to 2 Rh (×2)", "OH*": "O to 2 Rh"}, "along_the_path": {"before": {"eV_against_the_top_on_the_structures_mesh": -0.75, "parting_C5–H7_Å": 1.1, "forming_H7–O8_Å": 2.63, "bonded": "C to 2 Rh; C to 1 Rh (×2); O to 2 Rh"}, "top": {"eV_against_the_top_on_the_structures_mesh": 0.0, "parting_C5–H7_Å": 1.31, "forming_H7–O8_Å": 1.36, "bonded": "C to 2 Rh; C to 1 Rh; C to 3 Rh; O to 2 Rh"}, "after": {"eV_against_the_top_on_the_structures_mesh": -1.2, "parting_C5–H7_Å": 2.95, "forming_H7–O8_Å": 0.98, "bonded": "C to 2 Rh (×2); C to 1 Rh; O to 2 Rh"}}, "at_the_top": {"bonds_to_the_slab_Å": {"C1–Rh(s)": [2.06, 2.13], "C3–Rh(s)": [2.25], "C5–Rh(s)": [2.14, 2.31, 2.52], "O8–Rh(s)": [1.96, 1.97]}, "own_bonds_Å": {"C1–H2": 1.1, "C1–C3": 1.45, "C3–H4": 1.1, "C3–C5": 1.45, "C5–H6": 1.12, "C5–H7": 1.31}, "bader_charge_e": -0.99, "bader_charges_e": {"C1": -0.23, "H2": 0.04, "C3": -0.06, "H4": 0.05, "C5": -0.37, "H6": 0.04, "H7": 0.35, "O8": -0.81}, "work_function_eV": {"clean": 5.15, "with_it": 5.01}, "d_band_centre_of_the_bonded_atoms_when_clean_eV": -1.75, "largest_move_of_a_slab_atom_Å": 0.15, "wavenumbers_cm-1": "1304i 128 186 268 331 344 382 442 468 559 588 641 745 847 919 989 1060 1133 1184 1272 1324 2738 2916 2987", "structure_Å": "C1 0.00 0.00 0.69; H2 -0.63 0.69 1.28; C3 1.38 0.02 1.15; H4 1.58 0.59 2.06; C5 2.43 -0.87 0.67; H6 3.39 -0.79 1.24; H7 2.29 -2.15 0.91; O8 2.07 -3.45 1.26; Rh(s) -0.05 0.26 -1.35; Rh(s) -1.38 -1.48 0.03; Rh(s) 2.37 1.07 -0.57; Rh(s) 2.07 -1.52 -1.34; Rh(s) 4.53 -0.62 -0.69; Rh(s) 0.54 -3.30 0.04; Rh(s) 2.78 -4.85 0.09"}}, "run_times": ["a search for a fragment's poses with the learned potential PET-MAD (79 atoms): 341 s on 16 vCPUs (AMD EPYC).", "a search for a step's saddles with the learned potential PET-MAD (80 atoms): 2,156 s on 16 vCPUs (Intel Xeon).", "rev-vdW-DF2 search for a saddle and its ends in our DFT code, with the learned potential PET-MAD choosing the steps, 2 runs (80 atoms): 983 to 1,364 s each on 16 vCPUs (AMD EPYC, Intel Xeon).", "rev-vdW-DF2 relaxation of a slab in our DFT code (72 atoms): 34 s on 16 vCPUs (AMD EPYC).", "rev-vdW-DF2 single point on a slab in our DFT code, with a search for lower electronic states, 3 runs (72 to 80 atoms): 25 to 404 s each on 16 vCPUs (AMD EPYC).", "r²SCAN+rVV10 single point on a slab in our DFT code, with a search for lower electronic states, 2 runs (72 to 80 atoms): 122 to 200 s each on 16 vCPUs (AMD EPYC).", "optB88-vdW single point on a slab in our DFT code, with a search for lower electronic states, 2 runs (72 to 80 atoms): 38 to 53 s each on 16 vCPUs (AMD EPYC).", "RPBE single point on a slab in our DFT code, with a search for lower electronic states, 2 runs (72 to 80 atoms): 29 to 106 s each on 16 vCPUs (AMD EPYC).", "searches for saddles and their ends with a learned potential, and not DFT (80 atoms): 24 s on one shared H100.", "rev-vdW-DF2 force constants of an adsorbate by finite differences in our DFT code, 2 runs (80 atoms): 597 to 914 s each on 16 vCPUs (AMD EPYC, Intel Xeon)."]}